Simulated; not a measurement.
{"formula": "PbOsBr6", "space_group": "C2/c", "property": "electric field gradients and quadrupole couplings", "method": {"name": "r²SCAN+rVV10", "program": "dft", "known_error": "These runs use the DFT code's usual PAW data, as the ground state did."}, "notes": ["The gradients are for atoms at rest. Vzz is the tensor's principal value of largest size. A coupling is the size of eQVzz/h, for the isotope's tabulated quadrupole moment Q (Stone, IAEA, INDC(NDS)-0833, 2021). A site's number counts its element's sites in the structure's order.", "Spin–orbit coupling is left out, which can move the gradients at and beside Pb and Os. In our tests it moved some heavy elements' by next to nothing, and Bi's in Bi₂Se₃ by over half.", "We haven't compared a gradient at Pb and Os with measurement, so the known error doesn't cover it.", "The gradients are those of the magnetic state, whose order, uneven filling of the orbitals or slight distortion can give a site a gradient or an asymmetry that the structure's symmetry forbids. Where it makes a site's atoms differ, the largest is given. An NQR line leaves out the hyperfine field of that order, which would split it.", "The gradient at Os depends on how its open d shell is filled, which spin–orbit coupling, left out here, can change. In our tests on four salts of Fe with nearly degenerate d orbitals, the splittings were mostly 1.6 to 3 times too large.", "The remaining notes are on the crystal's structure and ground state.", "Without a U, the gap in r²SCAN+rVV10 of a compound with moments on an open d shell can be several times too narrow.", "The magnetic orders were compared without spin–orbit coupling, which is strong on Os, and can change which is lowest.", "r²SCAN+rVV10 can choose the wrong magnetic order, or give one to a crystal that really has none."], "caution": "The crystal's structure or ground state is in some doubt; see the notes after the results.", "values": {"sites": {"Pb": {"Vzz_1e21_V_per_m2": 9.35, "asymmetry": 0.27}, "Os": {"Vzz_1e21_V_per_m2": 25.4, "asymmetry": 0.21, "Vzz_axis": "at 15° to its shortest bond (to Br)", "isotope": "189Os", "quadrupole_coupling_size_MHz": 527, "highest_NQR_line_MHz": 265}, "Br1": {"Vzz_1e21_V_per_m2": 31.2, "asymmetry": 0.41, "isotope": "79Br", "quadrupole_coupling_size_MHz": 233, "highest_NQR_line_MHz": 120}, "Br2": {"Vzz_1e21_V_per_m2": 32.3, "asymmetry": 0.61, "isotope": "79Br", "quadrupole_coupling_size_MHz": 241, "highest_NQR_line_MHz": 128}, "Br3": {"Vzz_1e21_V_per_m2": 30.6, "asymmetry": 0.38, "isotope": "79Br", "quadrupole_coupling_size_MHz": 229, "highest_NQR_line_MHz": 117}}}, "structure": {"cell": {"a": 9.954, "b": 8.431, "c": 11.024, "beta": 84.52}, "sites": [["Pb", "4e", 0, 0.0122, 0.25], ["Os", "4c", 0.25, 0.25, 0], ["Br", "8f", 0.0264, 0.332, 0.0894], ["Br", "8f", 0.1767, 0.2814, 0.7903], ["Br", "8f", 0.1786, 0.0337, 0.5033]], "relaxed_in": "r²SCAN+rVV10", "starting_structure": "a calculated one from the Alexandria database"}, "ground_state": {"method": "r²SCAN+rVV10", "program": "dft", "energy_above_hull_meV_per_atom": 6, "magnetic_order": "antiferromagnetic"}, "notes_on_the_results": {"notes": ["By Löwdin's projections in the DFT code, Os's d orbitals hold 6.57 electrons, and dxy + dx²−y² − (dxz + dyz)/2 − dz² is +0.55, with z along the axis of Vzz. These counts move charge from anions to cations, so they compare only between sites with like neighbours, and to about 0.03 electron. A positive imbalance makes Vzz more positive, but uneven p orbitals, which aren't counted, often outweigh it.", "The remaining notes are on the crystal's structure and ground state.", "The crystal's relaxation moved far from the starting structure.", "The ground state's band edges weren't searched for again with spin–orbit coupling, so its gap with that may be too wide."]}, "run_times": {"this_property": ["r²SCAN+rVV10 single point with electric field gradients (32 atoms, 48 k-points, spin-polarised): 29 s on 16 vCPUs (Intel Xeon).", "r²SCAN+rVV10 single point (32 atoms, 48 k-points, spin-polarised): 96 s on 16 vCPUs (Intel Xeon).", "Together these used 33 vCPU-minutes."]}}